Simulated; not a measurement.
{"series": "Mg on Zr's site in different crystals", "what_changes": "the host, in order of its band gap", "about": "These values are gathered from the members' own records, and the series may have further members that aren't given here. A pair of members is compared in the methods that have both. The methods disagree on it if two put it in opposite orders, each by more than any stated margin, and it's otherwise too close to tell if one is within that margin. Signs are counted likewise. A percentage is null where the mean size is within the margin. Agreement between methods doesn't show that they're right.", "quantities": [{"quantity": "the donor level, at which it stops being positive, in eV below the conduction-band bottom", "methods_and_checks": ["Each member is one guest atom in a supercell at one k-point, corrected for the cell's size, and usually by a larger cell in r²SCAN, which in narrow gaps has four. With VASP its structures were searched for in PBEsol and relaxed in r²SCAN, with rVV10 where that is named. The hybrids HSE06 and DD-RSH-CAM, in our DFT code, start mainly from those and from each other's, and r²SCAN's levels are set against HSE06's band edges, so the three aren't independent. Spin–orbit coupling is left out. Where an element has several sites, members may be on different ones. A value that isn't settled is left out, and the members' own records have further doubts. On 104 measured levels r²SCAN was 14% of the gap off on average, which passed our mark. It missed on 3d metals on a site and in Ge. On 105 measured levels HSE06 was 13% of the gap off on average, which passed our mark. It missed on 3d metals on a site, on interstitials and in Ge. On 98 measured levels DD-RSH-CAM was 16% of the gap off on average, which passed our mark. It missed on 3d metals on a site, on interstitials, in Ge, on single acceptors, on interstitial hydrogen and on 3d metals. The tests of the method as it's run here weren't blind: the calculation, and our rules for which values count, were refined after results on those cases had been seen, though nothing was fitted to them. In earlier blind tests against measurement, all three passed our mark on hydrogen and missed it on single donors, and r²SCAN passed it on 3d metals and missed it on single acceptors. A level in the gap is never negative, so the tally of signs says nothing here."], "members": [{"member": "PbZrO3 (Pbam)", "note": "None is counted, though there may be one, in HSE06. It isn't settled in r²SCAN and DD-RSH-CAM. The host is probably unstable at 0 K."}, {"member": "ZrO2 (P2_1/c)", "r²SCAN": 4.3, "HSE06": 4.24, "DD-RSH-CAM": 4.48}, {"member": "HfZrO4 (P-1)", "note": "None is counted, though there may be one, in r²SCAN.", "HSE06": 4.52, "DD-RSH-CAM": 4.85}, {"member": "ZrO2 (Pca2_1)", "note": "None is counted, though there may be one, in r²SCAN. It isn't settled in HSE06 and DD-RSH-CAM."}, {"member": "HfZrO4 (P2_1)", "note": "None is counted, though there may be one, in each method."}, {"member": "ZrO2 (P4_2/nmc)", "note": "None is counted, though there may be one, in each method."}, {"member": "ZrSiO4 (I4_1/amd)", "note": "None is counted, though there may be one, in r²SCAN. It isn't settled in HSE06 and DD-RSH-CAM."}], "agreement": {"margin": 0.05, "all methods": {"on_each_member's_sign": {"agree": 2, "disagree": 0}, "on_each_pair's_order": {"agree": 1, "disagree": 0}}, "DD-RSH-CAM against HSE06": {"on_each_member's_sign": {"agree": 2, "disagree": 0}, "on_each_pair's_order": {"agree": 1, "disagree": 0}, "mean_difference": 0.285, "mean_absolute_difference_as_percent_of_the_mean_size": 6.5, "mean_absolute_difference_in_changes_between_members_as_percent_of_their_mean_size": 32.1}}}, {"quantity": "the acceptor level, at which it turns negative, in eV above the valence-band top", "methods_and_checks": ["Each member is one guest atom in a supercell at one k-point, corrected for the cell's size, and usually by a larger cell in r²SCAN, which in narrow gaps has four. With VASP its structures were searched for in PBEsol and relaxed in r²SCAN, with rVV10 where that is named. The hybrids HSE06 and DD-RSH-CAM, in our DFT code, start mainly from those and from each other's, and r²SCAN's levels are set against HSE06's band edges, so the three aren't independent. Spin–orbit coupling is left out. Where an element has several sites, members may be on different ones. A value that isn't settled is left out, and the members' own records have further doubts. On 104 measured levels r²SCAN was 14% of the gap off on average, which passed our mark. It missed on 3d metals on a site and in Ge. On 105 measured levels HSE06 was 13% of the gap off on average, which passed our mark. It missed on 3d metals on a site, on interstitials and in Ge. On 98 measured levels DD-RSH-CAM was 16% of the gap off on average, which passed our mark. It missed on 3d metals on a site, on interstitials, in Ge, on single acceptors, on interstitial hydrogen and on 3d metals. The tests of the method as it's run here weren't blind: the calculation, and our rules for which values count, were refined after results on those cases had been seen, though nothing was fitted to them. In earlier blind tests against measurement, all three passed our mark on hydrogen and missed it on single donors, and r²SCAN passed it on 3d metals and missed it on single acceptors. A level in the gap is never negative, so the tally of signs says nothing here."], "members": [{"member": "PbZrO3 (Pbam)", "note": "It is (0/−2) in HSE06. It isn't settled in r²SCAN and DD-RSH-CAM. The host is probably unstable at 0 K.", "HSE06": 0.49}, {"member": "ZrO2 (P2_1/c)", "note": "It is (0/−2) in each method.", "r²SCAN": 1.26, "HSE06": 1.37, "DD-RSH-CAM": 2.06}, {"member": "HfZrO4 (P-1)", "note": "It is (0/−2) in HSE06 and DD-RSH-CAM. It isn't settled in r²SCAN.", "HSE06": 1.36, "DD-RSH-CAM": 2.08}, {"member": "ZrO2 (Pca2_1)", "note": "It is (0/−2) in each method.", "r²SCAN": 1.29, "HSE06": 1.41, "DD-RSH-CAM": 2.1}, {"member": "HfZrO4 (P2_1)", "note": "It is (0/−2) in each method.", "r²SCAN": 1.25, "HSE06": 1.39, "DD-RSH-CAM": 2.09}, {"member": "ZrO2 (P4_2/nmc)", "note": "It is (0/−2) in each method.", "r²SCAN": 1.55, "HSE06": 1.66, "DD-RSH-CAM": 2.31}, {"member": "ZrSiO4 (I4_1/amd)", "note": "It is (0/−2) in HSE06 and DD-RSH-CAM. It isn't settled in r²SCAN.", "HSE06": 1.18, "DD-RSH-CAM": 2.23}], "agreement": {"margin": 0.05, "all methods": {"on_each_member's_sign": {"agree": 6, "disagree": 0}, "on_each_pair's_order": {"agree": 5, "disagree": 4, "too_close_to_tell": 6}}, "DD-RSH-CAM against HSE06": {"on_each_member's_sign": {"agree": 6, "disagree": 0}, "on_each_pair's_order": {"agree": 5, "disagree": 4, "too_close_to_tell": 6}, "mean_difference": 0.75, "mean_absolute_difference_as_percent_of_the_mean_size": 53.8, "mean_absolute_difference_in_changes_between_members_as_percent_of_their_mean_size": 81.7}, "r²SCAN against HSE06": {"on_each_member's_sign": {"agree": 4, "disagree": 0}, "on_each_pair's_order": {"agree": 3, "disagree": 0, "too_close_to_tell": 3}, "mean_difference": -0.12, "mean_absolute_difference_as_percent_of_the_mean_size": 8.2, "mean_absolute_difference_in_changes_between_members_as_percent_of_their_mean_size": 11.2}}}, {"quantity": "formation energy from the elements at 0 K, with the Fermi level in mid-gap, in eV", "methods_and_checks": ["The guest comes from its element at 0 K, and any atom that it replaces returns to its own, so no compound limits their chemical potentials. The Fermi level is in the middle of HSE06's gap, and each method has its own lowest charge there. The elements have r²SCAN's structures and magnetic orders in each method, but for weak moments and moves worth under 0.05 eV, and any change that r²SCAN found in a larger supercell is added in each. Unless it's noted otherwise, the r²SCAN and rev-vdW-DF2 values are VASP's, shifted by our DFT code's difference from it on single points in r²SCAN. The HSE06 value comes from the same code and supercells as its levels, with no dispersion forces. The rev-vdW-DF2 value comes from single points in VASP on r²SCAN's structures and spins, at each charge within 0.5 eV of the lowest in r²SCAN. HSE06's and rev-vdW-DF2's formation energies haven't been checked against measurements."], "members": [{"member": "PbZrO3 (Pbam)", "note": "HSE06's value rests on elemental Zr, and a hybrid is poorly suited to a metal with partly filled d bands. The host is probably unstable at 0 K.", "r²SCAN": 3.81, "HSE06": 3.89, "rev-vdW-DF2": 3.42}, {"member": "ZrO2 (P2_1/c)", "note": "HSE06's value rests on elemental Zr, and a hybrid is poorly suited to a metal with partly filled d bands.", "r²SCAN": 4.72, "HSE06": 4.86, "rev-vdW-DF2": 4.22}, {"member": "HfZrO4 (Cmmm)", "note": "HSE06's value rests on elemental Zr, and a hybrid is poorly suited to a metal with partly filled d bands.", "r²SCAN": 3.97, "HSE06": 4.17, "rev-vdW-DF2": 3.53}, {"member": "HfZrO4 (P-1)", "note": "HSE06's value rests on elemental Zr, and a hybrid is poorly suited to a metal with partly filled d bands.", "r²SCAN": 4.54, "HSE06": 4.71, "rev-vdW-DF2": 4.12}, {"member": "ZrO2 (Pca2_1)", "note": "HSE06's value rests on elemental Zr, and a hybrid is poorly suited to a metal with partly filled d bands.", "r²SCAN": 4.25, "HSE06": 4.37, "rev-vdW-DF2": 3.75}, {"member": "HfZrO4 (P2_1)", "note": "HSE06's value rests on elemental Zr, and a hybrid is poorly suited to a metal with partly filled d bands.", "r²SCAN": 4.07, "HSE06": 4.22, "rev-vdW-DF2": 3.67}, {"member": "ZrO2 (P4_2/nmc)", "note": "HSE06's value rests on elemental Zr, and a hybrid is poorly suited to a metal with partly filled d bands.", "r²SCAN": 4.31, "HSE06": 4.42, "rev-vdW-DF2": 3.83}, {"member": "ZrSiO4 (I4_1/amd)", "note": "HSE06's value rests on elemental Zr, and a hybrid is poorly suited to a metal with partly filled d bands.", "r²SCAN": 4.78, "HSE06": 4.87, "rev-vdW-DF2": 4.33}], "agreement": {"margin": 0.1, "all methods": {"on_each_member's_sign": {"agree": 8, "disagree": 0}, "on_each_pair's_order": {"agree": 23, "disagree": 0, "too_close_to_tell": 5}}, "HSE06 against r²SCAN": {"on_each_member's_sign": {"agree": 8, "disagree": 0}, "on_each_pair's_order": {"agree": 25, "disagree": 0, "too_close_to_tell": 3}, "mean_difference": 0.133, "mean_absolute_difference_as_percent_of_the_mean_size": 3.1, "mean_absolute_difference_in_changes_between_members_as_percent_of_their_mean_size": 11.5}, "rev-vdW-DF2 against r²SCAN": {"on_each_member's_sign": {"agree": 8, "disagree": 0}, "on_each_pair's_order": {"agree": 23, "disagree": 0, "too_close_to_tell": 5}, "mean_difference": -0.448, "mean_absolute_difference_as_percent_of_the_mean_size": 10.4, "mean_absolute_difference_in_changes_between_members_as_percent_of_their_mean_size": 12.2}}}]}